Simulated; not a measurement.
{"material": "amorphous Mg₀.₇Ga₀.₃O₁.₁₅ on 3C-SiC", "family": "amorphous insulators on silicon, germanium and other cubic channels", "design": {"channel": "3C-SiC", "host": "Mg", "guest": "Ga", "share": 0.3, "nitrogen": 0}, "what": "one periodic stack of amorphous Mg₀.₇Ga₀.₃O₁.₁₅ and 3C-SiC(001), with two interfaces", "formula": "Ga14Mg33C60O74Si70", "method": "A stack is periodic, with two abrupt interfaces on 3C-SiC(001), and has no native oxide, interlayer, hydrogen or fixed charge. Both of the channel's faces end in Si. The insulator has just enough extra anions to take the electrons of the faces' cut bonds. The insulator was melted and quenched between the faces by the learned potential PET-MAD, with every mass set to 25 u, under restraints that keep the channel whole, its back bonds free of anions, the anions apart and the film unpolarised. Then r²SCAN relaxed it for up to about eight steps at one k-point, with the channel's inner planes held, and lined up the two sides by the potentials at their atoms. The insulator's edges are medians over 6 cells of the glass alone, which PET-MAD quenched and r²SCAN relaxed. They are from PBE0 with 1/ε∞ of exact exchange, in one snapshot of PET-MAD's zero-point and 300 K vibrations. The channel's edges are HSE06's at r²SCAN's lattice, with the valence edge raised as spin–orbit coupling raises r²SCAN's. The code is our DFT code, but for the channel's lattice and spin–orbit shift and the glass's ε∞, which are VASP's.", "check_against_measurements": {"summary": "This method failed its check, against internal photoemission from one group on 12 channels and photoemission from seven groups on silicon. Between channels, a change in the insulator's conduction edge over the channel's valence edge was 0.68 eV off (root mean square), where 0.5 was allowed and predicting no change gives 0.70. A change of insulator was 0.69 eV off for electrons, against 0.64, and 0.87 for holes, against 0.92. Without silica, both were about twice as far off as predicting no change. Against internal photoemission, the conduction edges of insulators other than silica lay 0.5 eV too low on silicon, on average, and 0.5 eV too high on germanium. Barriers for holes were 0.7 eV too high on average, and Al₂O₃'s and HfO₂'s on silicon 0.9 to 2.3 eV too high. Nine of the alloy channels weren't compared, SiGe among them. The channel's gap, which the barrier for electrons subtracts, is unchecked, as are the density, the permittivity and the bonds.", "properties": {}}, "caveats": ["The potential feels no long-range field, and it sets where the ions near the interface end up, and so the interface's dipole. Melting eight pairs again in r²SCAN moved their mean barriers by up to 0.7 eV, and the standard errors leave that out.", "A stack has a gap if r²SCAN gives it over 0.3 eV at its one k-point. The others are averaged in, and the mean is unsound if they are the majority.", "By our own rule, a cell is partly crystallised if its cations' strongest Bragg peak is over half a perfect crystal's. Glassy ones have 0.15 to 0.4 of it, and some lie between.", "The hybrid's gaps of these glasses can miss those of real films by about 2 eV either way. Silica's is 9.9 eV against a measured 8.9 (Afanas'ev and Stesmans, 2000)."], "this_stack": {"electron_barrier_ev": 1.098, "hole_barrier_ev": 2.026, "r2scan_gap_at_one_k_point_ev": 2.274}, "mean_of_all_stacks": {"electron_barrier_ev": 2.11, "hole_barrier_ev": 1.013, "percent_with_a_gap": 100.0}, "partly_crystallised": false, "strongest_bragg_peak_of_the_cations": 0.423, "mean_atom_of_the_channel_faces": {"bonds_to_insulator_anions": 2.05, "bonds_to_insulator_cations": 0.0, "bonds_along_the_face": 0.0, "share_with_under_four_bonds": 0.0}, "largest_force_left_ev_angstrom": 0.095, "quench_ps": 14.7, "structure_from_learned_potential": {"lattice_angstrom": [[8.708, 4.354, 0.0], [-4.354, 8.708, 0.0], [0.0, 0.0, 30.555]], "sites_fractional": [["Si", 0.0141, 0.0229, 0.4336], ["Si", 0.2971, 0.0978, 0.4193], ["Si", 0.1991, 0.3988, 0.4203], ["Si", 0.477, 0.4956, 0.4303], ["Si", 0.3911, 0.7956, 0.4204], ["Si", 0.6821, 0.8886, 0.4294], ["Si", 0.5797, 0.1837, 0.4323], ["Si", 0.9154, 0.3212, 0.4338], ["Si", 0.8235, 0.617, 0.4297], ["Si", 0.1139, 0.7068, 0.4224], ["C", 0.2493, 0.2495, 0.3873], ["C", 0.3489, 0.9474, 0.3874], ["C", 0.4498, 0.643, 0.3905], ["C", 0.5502, 0.347, 0.3969], ["C", 0.6462, 0.0454, 0.3942], ["C", 0.7499, 0.7508, 0.3925], ["C", 0.8522, 0.4577, 0.3948], ["C", 0.9462, 0.1599, 0.3959], ["C", 0.0472, 0.8609, 0.3938], ["C", 0.1519, 0.5527, 0.3883], ["Si", 0.0944, 0.2003, 0.3554], ["Si", 0.1954, 0.9012, 0.3547], ["Si", 0.3015, 0.599, 0.3539], ["Si", 0.4037, 0.3005, 0.3555], ["Si", 0.502, 0.9991, 0.3549], ["Si", 0.602, 0.697, 0.3561], ["Si", 0.7008, 0.4005, 0.359], ["Si", 0.7988, 0.1013, 0.3587], ["Si", 0.8992, 0.8043, 0.3568], ["Si", 0.9983, 0.5015, 0.3554], ["C", 0.15, 0.05, 0.3206], ["C", 0.45, 0.15, 0.3206], ["C", 0.35, 0.45, 0.3206], ["C", 0.65, 0.55, 0.3206], ["C", 0.55, 0.85, 0.3206], ["C", 0.85, 0.95, 0.3206], ["C", 0.75, 0.25, 0.3206], ["C", 0.05, 0.35, 0.3206], ["C", 0.95, 0.65, 0.3206], ["C", 0.25, 0.75, 0.3206], ["Si", 0.0, 0.0, 0.285], ["Si", 0.3, 0.1, 0.285], ["Si", 0.2, 0.4, 0.285], ["Si", 0.5, 0.5, 0.285], ["Si", 0.4, 0.8, 0.285], ["Si", 0.7, 0.9, 0.285], ["Si", 0.6, 0.2, 0.285], ["Si", 0.9, 0.3, 0.285], ["Si", 0.8, 0.6, 0.285], ["Si", 0.1, 0.7, 0.285], ["C", 0.25, 0.25, 0.2494], ["C", 0.35, 0.95, 0.2494], ["C", 0.45, 0.65, 0.2494], ["C", 0.55, 0.35, 0.2494], ["C", 0.65, 0.05, 0.2494], ["C", 0.75, 0.75, 0.2494], ["C", 0.85, 0.45, 0.2494], ["C", 0.95, 0.15, 0.2494], ["C", 0.05, 0.85, 0.2494], ["C", 0.15, 0.55, 0.2494], ["Si", 0.1, 0.2, 0.2138], ["Si", 0.2, 0.9, 0.2138], ["Si", 0.3, 0.6, 0.2138], ["Si", 0.4, 0.3, 0.2138], ["Si", 0.5, 1.0, 0.2138], ["Si", 0.6, 0.7, 0.2138], ["Si", 0.7, 0.4, 0.2138], ["Si", 0.8, 0.1, 0.2138], ["Si", 0.9, 0.8, 0.2138], ["Si", 1.0, 0.5, 0.2138], ["C", 0.15, 0.05, 0.1781], ["C", 0.45, 0.15, 0.1781], ["C", 0.35, 0.45, 0.1781], ["C", 0.65, 0.55, 0.1781], ["C", 0.55, 0.85, 0.1781], ["C", 0.85, 0.95, 0.1781], ["C", 0.75, 0.25, 0.1781], ["C", 0.05, 0.35, 0.1781], ["C", 0.95, 0.65, 0.1781], ["C", 0.25, 0.75, 0.1781], ["Si", 0.0, 0.0, 0.1425], ["Si", 0.3, 0.1, 0.1425], ["Si", 0.2, 0.4, 0.1425], ["Si", 0.5, 0.5, 0.1425], ["Si", 0.4, 0.8, 0.1425], ["Si", 0.7, 0.9, 0.1425], ["Si", 0.6, 0.2, 0.1425], ["Si", 0.9, 0.3, 0.1425], ["Si", 0.8, 0.6, 0.1425], ["Si", 0.1, 0.7, 0.1425], ["C", 0.25, 0.25, 0.1069], ["C", 0.35, 0.95, 0.1069], ["C", 0.45, 0.65, 0.1069], ["C", 0.55, 0.35, 0.1069], ["C", 0.65, 0.05, 0.1069], ["C", 0.75, 0.75, 0.1069], ["C", 0.85, 0.45, 0.1069], ["C", 0.95, 0.15, 0.1069], ["C", 0.05, 0.85, 0.1069], ["C", 0.15, 0.55, 0.1069], ["Si", 0.1, 0.2026, 0.0697], ["Si", 0.2008, 0.902, 0.0736], ["Si", 0.3011, 0.597, 0.0691], ["Si", 0.4012, 0.3032, 0.0675], ["Si", 0.4995, 0.002, 0.0728], ["Si", 0.5999, 0.7002, 0.0715], ["Si", 0.6997, 0.3994, 0.0683], ["Si", 0.7992, 0.1009, 0.0718], ["Si", 0.9004, 0.8004, 0.0738], ["Si", 0.9986, 0.4971, 0.0691], ["C", 0.1533, 0.0474, 0.0374], ["C", 0.4515, 0.1454, 0.0355], ["C", 0.3515, 0.4511, 0.0257], ["C", 0.6535, 0.5561, 0.0319], ["C", 0.5497, 0.8541, 0.0378], ["C", 0.8529, 0.9482, 0.0387], ["C", 0.746, 0.2428, 0.0322], ["C", 0.0446, 0.3481, 0.0282], ["C", 0.9513, 0.6563, 0.0378], ["C", 0.252, 0.7569, 0.0385], ["Si", 0.0063, 0.986, 0.0047], ["Si", 0.302, 0.0952, 0.0014], ["Si", 0.184, 0.4006, 0.9844], ["Si", 0.5032, 0.5364, 0.992], ["Si", 0.3966, 0.8148, 0.0034], ["Si", 0.7026, 0.9006, 0.0051], ["Si", 0.5972, 0.1729, 0.9958], ["Si", 0.8994, 0.2619, 0.9947], ["Si", 0.8046, 0.6295, 0.0002], ["Si", 0.1026, 0.7116, 0.0054], ["O", 0.2836, 0.2582, 0.7821], ["O", 0.7646, 0.888, 0.4741], ["Mg", 0.7846, 0.1648, 0.8984], ["O", 0.4474, 0.0942, 0.7035], ["O", 0.5875, 0.9426, 0.5415], ["Mg", 0.9203, 0.7306, 0.5098], ["Mg", 0.0441, 0.578, 0.9161], ["O", 0.9762, 0.7209, 0.7641], ["O", 0.1567, 0.7652, 0.603], ["O", 0.1553, 0.9378, 0.6796], ["Mg", 0.1296, 0.844, 0.7398], ["O", 0.4297, 0.2638, 0.5455], ["O", 0.4612, 0.7517, 0.7464], ["O", 0.7339, 0.8894, 0.7228], ["Mg", 0.7314, 0.476, 0.515], ["Mg", 0.8021, 0.4029, 0.7345], ["Ga", 0.3769, 0.385, 0.6569], ["Ga", 0.2511, 0.8227, 0.5511], ["O", 0.831, 0.2957, 0.9472], ["O", 0.1726, 0.052, 0.4498], ["O", 0.0088, 0.4915, 0.6332], ["O", 0.4398, 0.6844, 0.9738], ["O", 0.2794, 0.5957, 0.7918], ["O", 0.9648, 0.1148, 0.9737], ["O", 0.6722, 0.7513, 0.8101], ["O", 0.8999, 0.5628, 0.5466], ["Ga", 0.6017, 0.9257, 0.8324], ["O", 0.1732, 0.9096, 0.7986], ["Mg", 0.3902, 0.4793, 0.523], ["O", 0.744, 0.2198, 0.5648], ["Mg", 0.4981, 0.6235, 0.5997], ["O", 0.2453, 0.2531, 0.6386], ["Mg", 0.0468, 0.309, 0.6571], ["O", 0.3416, 0.5557, 0.6322], ["Mg", 0.4893, 0.3429, 0.9049], ["O", 0.0749, 0.3539, 0.452], ["Mg", 0.5224, 0.9395, 0.7372], ["O", 0.0516, 0.8478, 0.9766], ["O", 0.2693, 0.0153, 0.5471], ["Mg", 0.759, 0.0522, 0.5163], ["O", 0.66, 0.7173, 0.6236], ["Mg", 0.6058, 0.1715, 0.6743], ["O", 0.6505, 0.1725, 0.4784], ["Mg", 0.3471, 0.5918, 0.7299], ["Ga", 0.0626, 0.0282, 0.5327], ["Ga", 0.2369, 0.8567, 0.8552], ["O", 0.5227, 0.0614, 0.7936], ["Mg", 0.1696, 0.2154, 0.905], ["O", 0.5885, 0.4914, 0.5606], ["O", 0.8715, 0.5215, 0.8743], ["Mg", 0.0172, 0.3899, 0.5253], ["O", 0.6742, 0.3357, 0.8784], ["O", 0.5335, 0.2317, 0.9527], ["Mg", 0.039, 0.0478, 0.8257], ["Mg", 0.0135, 0.9078, 0.6311], ["O", 0.753, 0.6342, 0.4766], ["O", 0.9986, 0.3887, 0.7159], ["O", 0.0566, 0.2083, 0.5511], ["Ga", 0.3055, 0.4198, 0.8196], ["O", 0.8048, 0.3715, 0.7983], ["O", 0.9456, 0.1312, 0.6544], ["O", 0.7072, 0.2191, 0.7277], ["O", 0.4226, 0.1381, 0.4515], ["Mg", 0.689, 0.4882, 0.8357], ["Mg", 0.1636, 0.5569, 0.5981], ["Ga", 0.2593, 0.7793, 0.6555], ["Mg", 0.8654, 0.6098, 0.6073], ["O", 0.6885, 0.0337, 0.6383], ["O", 0.9824, 0.6539, 0.4506], ["O", 0.8686, 0.5534, 0.9582], ["O", 0.2114, 0.0401, 0.8705], ["O", 0.093, 0.4288, 0.8154], ["O", 0.4109, 0.4102, 0.7144], ["Mg", 0.3441, 0.124, 0.828], ["Mg", 0.0058, 0.5892, 0.6937], ["O", 0.3277, 0.4388, 0.4507], ["O", 0.4014, 0.7051, 0.5448], ["O", 0.1493, 0.5871, 0.9743], ["O", 0.7414, 0.0376, 0.8487], ["O", 0.7465, 0.7693, 0.9759], ["Mg", 0.578, 0.9071, 0.6051], ["Mg", 0.3055, 0.0604, 0.6613], ["O", 0.3487, 0.952, 0.9752], ["O", 0.9467, 0.0551, 0.481], ["O", 0.4028, 0.884, 0.6364], ["O", 0.915, 0.9722, 0.574], ["Ga", 0.582, 0.3087, 0.5781], ["O", 0.762, 0.6043, 0.7184], ["Mg", 0.2414, 0.2509, 0.5701], ["O", 0.5314, 0.5384, 0.4776], ["Ga", 0.752, 0.4499, 0.9232], ["O", 0.5442, 0.3168, 0.6366], ["O", 0.2045, 0.4483, 0.547], ["O", 0.9735, 0.2002, 0.8673], ["Ga", 0.4589, 0.6844, 0.8039], ["O", 0.4336, 0.8294, 0.8455], ["Ga", 0.8299, 0.1127, 0.6063], ["Mg", 0.0896, 0.6373, 0.8121], ["Mg", 0.0843, 0.2911, 0.7644], ["O", 0.1268, 0.3928, 0.9322], ["O", 0.847, 0.3522, 0.4803], ["Ga", 0.7396, 0.7538, 0.6771], ["O", 0.3352, 0.2984, 0.8668], ["O", 0.5234, 0.843, 0.45], ["O", 0.4983, 0.5043, 0.821], ["O", 0.0894, 0.8363, 0.5181], ["Ga", 0.9388, 0.3698, 0.8442], ["Mg", 0.4521, 0.081, 0.5196], ["Mg", 0.5711, 0.7591, 0.5084], ["O", 0.2565, 0.7469, 0.4486], ["Ga", 0.7906, 0.7422, 0.7627], ["O", 0.6676, 0.0304, 0.9738], ["Mg", 0.7524, 0.1695, 0.7942], ["Mg", 0.8603, 0.082, 0.7128], ["O", 0.2496, 0.2207, 0.9702], ["Mg", 0.4496, 0.2399, 0.7467], ["O", 0.5689, 0.4916, 0.944], ["O", 0.9541, 0.121, 0.7705], ["O", 0.9156, 0.749, 0.6557], ["O", 0.1338, 0.7083, 0.871], ["O", 0.1913, 0.6781, 0.7018]]}, "structure_after_r2scan": {"lattice_angstrom": [[8.708, 4.354, 0.0], [-4.354, 8.708, 0.0], [0.0, 0.0, 30.555]], "sites_fractional": [["Si", 0.0164, 0.0194, 0.4347], ["Si", 0.2984, 0.0976, 0.42], ["Si", 0.2018, 0.3998, 0.4211], ["Si", 0.4825, 0.4881, 0.4299], ["Si", 0.3901, 0.7942, 0.421], ["Si", 0.679, 0.8913, 0.4288], ["Si", 0.5803, 0.1848, 0.4322], ["Si", 0.9179, 0.3201, 0.4346], ["Si", 0.8209, 0.6202, 0.4318], ["Si", 0.1134, 0.7056, 0.4227], ["C", 0.2503, 0.2498, 0.388], ["C", 0.3489, 0.9468, 0.3878], ["C", 0.4513, 0.6414, 0.3915], ["C", 0.5492, 0.3434, 0.3953], ["C", 0.6445, 0.0465, 0.394], ["C", 0.7487, 0.7513, 0.3932], ["C", 0.8507, 0.4584, 0.3965], ["C", 0.9468, 0.1581, 0.3972], ["C", 0.0477, 0.8597, 0.3941], ["C", 0.1522, 0.552, 0.3887], ["Si", 0.0952, 0.2002, 0.356], ["Si", 0.1958, 0.9013, 0.355], ["Si", 0.3021, 0.5986, 0.3544], ["Si", 0.4029, 0.2996, 0.3552], ["Si", 0.5011, 0.9991, 0.3549], ["Si", 0.6017, 0.6967, 0.3564], ["Si", 0.7008, 0.4001, 0.3591], ["Si", 0.7987, 0.1011, 0.3591], ["Si", 0.8991, 0.8037, 0.3572], ["Si", 0.9978, 0.5017, 0.356], ["C", 0.15, 0.05, 0.3206], ["C", 0.45, 0.15, 0.3206], ["C", 0.35, 0.45, 0.3206], ["C", 0.65, 0.55, 0.3206], ["C", 0.55, 0.85, 0.3206], ["C", 0.85, 0.95, 0.3206], ["C", 0.75, 0.25, 0.3206], ["C", 0.05, 0.35, 0.3206], ["C", 0.95, 0.65, 0.3206], ["C", 0.25, 0.75, 0.3206], ["Si", 0.0, 0.0, 0.285], ["Si", 0.3, 0.1, 0.285], ["Si", 0.2, 0.4, 0.285], ["Si", 0.5, 0.5, 0.285], ["Si", 0.4, 0.8, 0.285], ["Si", 0.7, 0.9, 0.285], ["Si", 0.6, 0.2, 0.285], ["Si", 0.9, 0.3, 0.285], ["Si", 0.8, 0.6, 0.285], ["Si", 0.1, 0.7, 0.285], ["C", 0.25, 0.25, 0.2494], ["C", 0.35, 0.95, 0.2494], ["C", 0.45, 0.65, 0.2494], ["C", 0.55, 0.35, 0.2494], ["C", 0.65, 0.05, 0.2494], ["C", 0.75, 0.75, 0.2494], ["C", 0.85, 0.45, 0.2494], ["C", 0.95, 0.15, 0.2494], ["C", 0.05, 0.85, 0.2494], ["C", 0.15, 0.55, 0.2494], ["Si", 0.1, 0.2, 0.2138], ["Si", 0.2, 0.9, 0.2138], ["Si", 0.3, 0.6, 0.2138], ["Si", 0.4, 0.3, 0.2138], ["Si", 0.5, 1.0, 0.2138], ["Si", 0.6, 0.7, 0.2138], ["Si", 0.7, 0.4, 0.2138], ["Si", 0.8, 0.1, 0.2138], ["Si", 0.9, 0.8, 0.2138], ["Si", 1.0, 0.5, 0.2138], ["C", 0.15, 0.05, 0.1781], ["C", 0.45, 0.15, 0.1781], ["C", 0.35, 0.45, 0.1781], ["C", 0.65, 0.55, 0.1781], ["C", 0.55, 0.85, 0.1781], ["C", 0.85, 0.95, 0.1781], ["C", 0.75, 0.25, 0.1781], ["C", 0.05, 0.35, 0.1781], ["C", 0.95, 0.65, 0.1781], ["C", 0.25, 0.75, 0.1781], ["Si", 0.0, 0.0, 0.1425], ["Si", 0.3, 0.1, 0.1425], ["Si", 0.2, 0.4, 0.1425], ["Si", 0.5, 0.5, 0.1425], ["Si", 0.4, 0.8, 0.1425], ["Si", 0.7, 0.9, 0.1425], ["Si", 0.6, 0.2, 0.1425], ["Si", 0.9, 0.3, 0.1425], ["Si", 0.8, 0.6, 0.1425], ["Si", 0.1, 0.7, 0.1425], ["C", 0.25, 0.25, 0.1069], ["C", 0.35, 0.95, 0.1069], ["C", 0.45, 0.65, 0.1069], ["C", 0.55, 0.35, 0.1069], ["C", 0.65, 0.05, 0.1069], ["C", 0.75, 0.75, 0.1069], ["C", 0.85, 0.45, 0.1069], ["C", 0.95, 0.15, 0.1069], ["C", 0.05, 0.85, 0.1069], ["C", 0.15, 0.55, 0.1069], ["Si", 0.1, 0.2018, 0.0698], ["Si", 0.201, 0.9008, 0.0737], ["Si", 0.3016, 0.5961, 0.0689], ["Si", 0.4013, 0.3025, 0.0676], ["Si", 0.4998, 0.001, 0.073], ["Si", 0.6002, 0.6994, 0.0714], ["Si", 0.7001, 0.3989, 0.0685], ["Si", 0.7994, 0.1004, 0.0719], ["Si", 0.9004, 0.7997, 0.0737], ["Si", 0.9987, 0.4965, 0.0691], ["C", 0.1532, 0.0461, 0.038], ["C", 0.4516, 0.1442, 0.0365], ["C", 0.3524, 0.4494, 0.0261], ["C", 0.6537, 0.5545, 0.0324], ["C", 0.5499, 0.8532, 0.0383], ["C", 0.8527, 0.9478, 0.0391], ["C", 0.7465, 0.2428, 0.0329], ["C", 0.0445, 0.3468, 0.0289], ["C", 0.9509, 0.6553, 0.038], ["C", 0.2518, 0.7556, 0.0388], ["Si", 0.0067, 0.9849, 0.0054], ["Si", 0.3028, 0.093, 0.0026], ["Si", 0.1845, 0.3969, 0.9855], ["Si", 0.5041, 0.5339, 0.9924], ["Si", 0.397, 0.8129, 0.0041], ["Si", 0.7023, 0.9004, 0.0055], ["Si", 0.5971, 0.1735, 0.9973], ["Si", 0.8999, 0.2611, 0.9954], ["Si", 0.8044, 0.6278, 0.0005], ["Si", 0.1025, 0.7095, 0.0057], ["O", 0.2875, 0.2431, 0.7847], ["O", 0.7554, 0.8956, 0.4742], ["Mg", 0.7873, 0.1558, 0.8996], ["O", 0.4525, 0.0749, 0.7045], ["O", 0.5966, 0.945, 0.5437], ["Mg", 0.936, 0.7122, 0.5132], ["Mg", 0.0446, 0.5682, 0.9171], ["O", 0.977, 0.6901, 0.7607], ["O", 0.1723, 0.7447, 0.6036], ["O", 0.1656, 0.9147, 0.6803], ["Mg", 0.1332, 0.8188, 0.7391], ["O", 0.4381, 0.2494, 0.5475], ["O", 0.4649, 0.7361, 0.7482], ["O", 0.7391, 0.8702, 0.7238], ["Mg", 0.7321, 0.467, 0.5134], ["Mg", 0.8052, 0.385, 0.7345], ["Ga", 0.3891, 0.3677, 0.6571], ["Ga", 0.2656, 0.8082, 0.5516], ["O", 0.8316, 0.2922, 0.9479], ["O", 0.1746, 0.0525, 0.4508], ["O", 0.0198, 0.4736, 0.6343], ["O", 0.4401, 0.6821, 0.975], ["O", 0.2838, 0.5806, 0.7924], ["O", 0.9658, 0.1137, 0.9746], ["O", 0.6785, 0.7364, 0.8109], ["O", 0.9089, 0.5446, 0.5478], ["Ga", 0.607, 0.9096, 0.833], ["O", 0.1543, 0.8665, 0.8017], ["Mg", 0.4038, 0.4555, 0.5224], ["O", 0.7564, 0.2, 0.5676], ["Mg", 0.5088, 0.6091, 0.5984], ["O", 0.2549, 0.2365, 0.64], ["Mg", 0.0556, 0.2917, 0.6581], ["O", 0.3553, 0.5408, 0.633], ["Mg", 0.4898, 0.3429, 0.9058], ["O", 0.0777, 0.3546, 0.4528], ["Mg", 0.5291, 0.9212, 0.7376], ["O", 0.052, 0.8468, 0.9776], ["O", 0.2787, 0.0019, 0.549], ["Mg", 0.7635, 0.0588, 0.5147], ["O", 0.6701, 0.7017, 0.6227], ["Mg", 0.6138, 0.1494, 0.6756], ["O", 0.6515, 0.1789, 0.4785], ["Mg", 0.3567, 0.5724, 0.7308], ["Ga", 0.0709, 0.0117, 0.5345], ["Ga", 0.2416, 0.8405, 0.8568], ["O", 0.524, 0.0449, 0.795], ["Mg", 0.1695, 0.2075, 0.9061], ["O", 0.599, 0.4724, 0.562], ["O", 0.8725, 0.5098, 0.8749], ["Mg", 0.0233, 0.3734, 0.5268], ["O", 0.6744, 0.324, 0.8797], ["O", 0.531, 0.238, 0.9555], ["Mg", 0.0424, 0.0289, 0.8269], ["Mg", 0.028, 0.8786, 0.6318], ["O", 0.7562, 0.6404, 0.4805], ["O", 0.0027, 0.3712, 0.7171], ["O", 0.0632, 0.1919, 0.5536], ["Ga", 0.3042, 0.4076, 0.8213], ["O", 0.8089, 0.3563, 0.7991], ["O", 0.9534, 0.1175, 0.6568], ["O", 0.7139, 0.1981, 0.7293], ["O", 0.4243, 0.1374, 0.4522], ["Mg", 0.6919, 0.4728, 0.8359], ["Mg", 0.174, 0.5378, 0.5988], ["Ga", 0.2745, 0.755, 0.656], ["Mg", 0.8724, 0.5875, 0.6084], ["O", 0.7016, 0.0099, 0.6413], ["O", 0.9819, 0.6545, 0.4515], ["O", 0.8671, 0.5501, 0.9587], ["O", 0.2161, 0.0269, 0.8691], ["O", 0.0967, 0.4183, 0.8169], ["O", 0.4166, 0.39, 0.7154], ["Mg", 0.3558, 0.1187, 0.8318], ["Mg", 0.015, 0.5701, 0.6953], ["O", 0.3302, 0.4433, 0.4516], ["O", 0.4211, 0.6981, 0.5443], ["O", 0.1483, 0.5821, 0.9757], ["O", 0.7439, 0.0243, 0.8502], ["O", 0.7467, 0.7685, 0.9768], ["Mg", 0.5872, 0.8933, 0.6056], ["Mg", 0.3129, 0.04, 0.6614], ["O", 0.3496, 0.9504, 0.9764], ["O", 0.9537, 0.0389, 0.4836], ["O", 0.416, 0.8652, 0.6386], ["O", 0.9325, 0.9497, 0.5777], ["Ga", 0.5942, 0.2902, 0.5789], ["O", 0.753, 0.5847, 0.7181], ["Mg", 0.2492, 0.2339, 0.5713], ["O", 0.5528, 0.5016, 0.4766], ["Ga", 0.7519, 0.4442, 0.9236], ["O", 0.5548, 0.295, 0.6376], ["O", 0.2162, 0.4309, 0.5478], ["O", 0.977, 0.1882, 0.8686], ["Ga", 0.461, 0.669, 0.8054], ["O", 0.4378, 0.8145, 0.8467], ["Ga", 0.8422, 0.0889, 0.6082], ["Mg", 0.0955, 0.6354, 0.8125], ["Mg", 0.0879, 0.2777, 0.7661], ["O", 0.1275, 0.3865, 0.9333], ["O", 0.8545, 0.3413, 0.4825], ["Ga", 0.7455, 0.7382, 0.6767], ["O", 0.3349, 0.2897, 0.8695], ["O", 0.5208, 0.8424, 0.451], ["O", 0.4994, 0.4918, 0.8253], ["O", 0.1016, 0.8202, 0.5203], ["Ga", 0.9426, 0.3585, 0.8451], ["Mg", 0.4563, 0.0718, 0.5193], ["Mg", 0.5924, 0.771, 0.5087], ["O", 0.255, 0.7466, 0.4491], ["Ga", 0.7913, 0.719, 0.7619], ["O", 0.6657, 0.0311, 0.9748], ["Mg", 0.761, 0.1536, 0.7948], ["Mg", 0.8681, 0.0643, 0.7139], ["O", 0.2501, 0.2177, 0.9716], ["Mg", 0.4499, 0.2194, 0.7475], ["O", 0.5709, 0.4924, 0.9442], ["O", 0.961, 0.1047, 0.7722], ["O", 0.9239, 0.7266, 0.6577], ["O", 0.1413, 0.6916, 0.8741], ["O", 0.2018, 0.6559, 0.7022]]}, "definitions": "The barrier for holes is the channel's valence edge less the insulator's, and that for electrons is the insulator's conduction edge less the channel's. By our own rule, the glass's valence edge passes over one filled level for every 20 anions, which in oxides usually puts it 0.2 to 0.7 eV under the highest, and with nitrogen can put it further. Its conduction edge passes over up to as many empty levels that are spread over fewer than ten atoms.", "run_times": ["r²SCAN and HSE06 on the channel's crystal in our DFT code (8 atoms): 9 s on 16 vCPUs (AMD EPYC).", "melt, quench and vibrations of the glass with PET-MAD, 6 runs (129 atoms): 2,548 to 2,621 s each on 4 vCPUs (AMD EPYC).", "r²SCAN relaxation of the glass in our DFT code, 6 runs (129 atoms): 105 to 604 s each on 16 vCPUs (AMD EPYC, Intel Xeon).", "levels of the glass in our DFT code, once with HSE06 and twice with dielectric-dependent PBE0, 6 runs (129 atoms): 422 to 652 s each on 16 vCPUs (AMD EPYC, Intel Xeon).", "melt and quench of the insulator on the channel with PET-MAD, 10 runs (251 atoms): 547 to 1,607 s each on 16 vCPUs (AMD EPYC, Intel Xeon).", "r²SCAN relaxation of the stack in our DFT code, 10 runs (251 atoms): 83 to 375 s each on 16 vCPUs (AMD EPYC, Intel Xeon)."]}